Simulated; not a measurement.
{"formula": "MnRuGe4", "space_group": "I4/mcm", "property": "relaxed structure and formation energy", "method": {"name": "r²SCAN", "program": "dft", "known_error": "On magnetic metals in our tests, it missed measured formation enthalpies by 0.08 eV per atom and volumes by 2% on average. Its competing phases and elements may have used any of our builds. Put on one zero, their energies agreed within 0.13 meV per atom in nine of ten, but about one magnetic run in fifty ended in another state."}, "notes": ["A learned potential took the relaxation's first steps, and DFT finished it. No distortion of lower symmetry was looked for, except any that an order of spins or orbitals brings, so the crystal may be unstable against one.", "The hull is built from a list of measured and predicted phases of these elements, in the same method. Most of those were relaxed by a learned potential and then loosely by DFT, which in a few left the potential's cell as it was.", "In our tests the cohesive energies of 22 transition metals missed by 0.4 eV per atom on average, and a compound carries its elements' errors in proportion.", "The states at the Fermi level are averaged over about 0.1 eV.", "The formation energy is relative to antiferromagnetic δ-Mn (lower in r²SCAN than its usual form), hcp Ru and diamond Ge.", "Our list of phases has no other structure of this formula, so none was compared.", "r²SCAN can give a metal moments that are too large, or that the real one lacks, and can choose the wrong order."], "values": {"formation_energy_eV_per_atom": -0.128, "energy_above_hull_meV_per_atom": 59, "cohesive_energy_eV_per_atom": 4.3, "band_gap_eV": 0.0, "states_at_fermi_level_per_eV_per_atom": 0.09, "unenhanced_sommerfeld_coefficient_mJ_per_K2_per_mol_of_atoms": 0.2, "density_g_per_cm3": 7.67, "volume_Å3_per_atom": 16.11, "magnetic_order": "antiferromagnetic", "kind_of_order_is_decided_in_this_method": true, "net_moment_μB_per_formula_unit": 0.0, "dimensions_of_bonding": 3, "is_polar": false, "nearest_neighbours_Å": {"Ge–Ge": 2.55, "Mn–Ru": 2.6}, "neighbours": {"Mn": "2 Ru at 2.60 Å and 8 Ge at 2.72 Å", "Ru": "2 Mn at 2.60 Å and 8 Ge at 2.61 Å", "Ge": "5 Ge at 2.55 to 2.99 Å, 2 Ru at 2.61 Å and 2 Mn at 2.72 Å"}, "lowest_mixture_of_other_formulas": [{"formula": "Ru2Ge3", "space_group": "Pbcn", "share_of_atoms": 0.417, "formation_energy_eV_per_atom": -0.326, "structure_is_from": "the Materials Project"}, {"formula": "Ge", "share_of_atoms": 0.317}, {"formula": "Mn5Ge3", "space_group": "P6_3/mcm", "share_of_atoms": 0.267, "formation_energy_eV_per_atom": -0.193, "structure_is_from": "the Materials Project"}], "energy_above_that_mixture_meV_per_atom": 59}, "structure": {"cell": {"a": 6.093, "c": 10.413}, "sites": [["Mn", "4c", 0, 0, 0], ["Ru", "4a", 0, 0, 0.25], ["Ge", "16l", 0.1481, 0.6481, 0.1355]], "relaxed_in": "r²SCAN", "before_relaxation": {"source": "a calculated one from the Alexandria database", "space_group": "I4/mcm", "cell": {"a": 6.048, "c": 10.523}, "sites": [["Mn", "4c", 0, 0, 0], ["Ru", "4a", 0, 0, 0.25], ["Ge", "16l", 0.1496, 0.6496, 0.1315]]}}, "notes_on_the_results": {"notes": ["It has no gap, as the valence and conduction bands overlap, by at least 0.65 eV."]}, "run_times": {"relaxation_and_ground_state": ["The learned potential PET-OMat, first guess at the structure, which DFT may not use (12 atoms): 9 s on 4 vCPUs (AMD EPYC).", "r²SCAN single point, 5 runs (12 atoms, spin-polarised): from 24 s (75 k-points) to 29 s (200 k-points, light settings) on 4 vCPUs (Intel Xeon), summing to 2.2 min.", "r²SCAN single point, 7 runs (spin-polarised): from 9 s (24 atoms, 100 k-points, light settings) to 62 s (12 atoms, 432 k-points) on 16 vCPUs (Intel Xeon), summing to 3.1 min.", "r²SCAN relaxation, 3 runs (12 atoms, spin-polarised): from 15 s (432 k-points, 5 steps) to 20 s (200 k-points, 6 steps) on 16 vCPUs, summing to 55 s.", "r²SCAN single point with band energies, 4 runs (12 atoms, 432 k-points, spin-polarised): from 19 s (bands at 150 k-points) to 87 s (bands at 572 k-points) on 16 vCPUs, summing to 2.8 min.", "Together these used 2.0 vCPU-hours."]}}